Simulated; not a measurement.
{"formula": "Sr3AuZn", "space_group": "Pmmn", "property": "relaxed structure and formation energy", "method": {"name": "r²SCAN", "program": "dft", "known_error": "On alloys and other crystals with few anions or none in our tests, it missed measured formation enthalpies by 0.05 eV per atom and volumes by 1.5% on average. Its competing phases and elements may have used any of our builds. Put on one zero, their energies agreed within 0.13 meV per atom in nine of ten, but about one magnetic run in fifty ended in another state."}, "notes": ["A learned potential took the relaxation's first steps, and DFT finished it. No distortion of lower symmetry was looked for, except any that an order of spins or orbitals brings, so the crystal may be unstable against one.", "The values with spin–orbit coupling rest on a further run, with no atom moved. All the others leave it out.", "The hull is built from a list of measured and predicted phases of these elements, in the same method. Most of those were relaxed by a learned potential and then loosely by DFT, which in a few left the potential's cell as it was.", "In our tests the cohesive energies of 22 transition metals missed by 0.4 eV per atom on average, and a compound carries its elements' errors in proportion.", "The states at the Fermi level are averaged over about 0.1 eV.", "A label such as Sr1 counts that element's sites, in the structure's order.", "The formation energy is relative to fcc Sr (ferromagnetic in r²SCAN, unlike the real metal; the moments lower that metal by about 8 meV per Sr atom), fcc Au and hcp Zn.", "Our list of phases has no other structure of this formula, so none was compared."], "structure": {"origin_choice": 2, "cell": {"a": 4.385, "b": 11.245, "c": 7.35}, "sites": [["Sr", "2a", 0.25, 0.25, 0.2168], ["Sr", "4e", 0.25, 0.0628, 0.7413], ["Au", "2b", 0.25, 0.75, 0.1019], ["Zn", "2b", 0.25, 0.75, 0.4567]], "relaxed_in": "r²SCAN", "before_relaxation": {"source": "a calculated one from the Alexandria database", "space_group": "Pmmn", "origin_choice": 2, "cell": {"a": 4.496, "b": 10.978, "c": 7.32}, "sites": [["Sr", "2a", 0.25, 0.25, 0.2302], ["Sr", "4e", 0.25, 0.0594, 0.7479], ["Au", "2b", 0.25, 0.75, 0.0836], ["Zn", "2b", 0.25, 0.75, 0.4486]]}}, "values": {"formation_energy_eV_per_atom": -0.379, "energy_above_hull_meV_per_atom": 57, "cohesive_energy_eV_per_atom": 2.43, "band_gap_eV": 0.0, "states_at_fermi_level_per_eV_per_atom": 0.75, "unenhanced_sommerfeld_coefficient_mJ_per_K2_per_mol_of_atoms": 1.76, "density_g_per_cm3": 4.81, "volume_Å3_per_atom": 36.24, "magnetic_order": "none", "formation_energy_with_spin_orbit_eV_per_atom": -0.382, "band_gap_with_spin_orbit_eV": 0.0, "states_at_fermi_level_with_spin_orbit_per_eV_per_atom": 0.77, "dimensions_of_bonding": 3, "is_polar": false, "nearest_neighbours_Å": {"Au–Zn": 2.61, "Sr–Au": 3.21}, "neighbours": {"Sr1": "2 Au at 3.21 Å, 2 Zn at 3.25 Å and 6 Sr (2 at 4.08 and 4 at 4.16 Å)", "Sr2": "2 Au at 3.25 Å, 2 Zn at 3.37 Å and 4 Sr (1 at 4.08, 2 at 4.16 and 1 at 4.21 Å) [1 more Zn at 4.09 Å]", "Au": "1 Zn at 2.61 Å and 6 Sr (2 at 3.21 and 4 at 3.25 Å)", "Zn": "1 Au at 2.61 Å and 6 Sr (2 at 3.25 and 4 at 3.37 Å)"}, "lowest_mixture_of_other_formulas": [{"formula": "Sr7Au3", "space_group": "Pnma", "share_of_atoms": 0.667, "formation_energy_eV_per_atom": -0.539, "structure_is_by_analogy": true}, {"formula": "SrZn2", "space_group": "Imma", "share_of_atoms": 0.2, "formation_energy_eV_per_atom": -0.246, "structure_is_from": "the Materials Project"}, {"formula": "SrZn", "space_group": "Pnma", "share_of_atoms": 0.133, "formation_energy_eV_per_atom": -0.201, "structure_is_from": "the Materials Project"}], "energy_above_that_mixture_meV_per_atom": 57}, "notes_on_the_results": {"notes": ["The Sr₇Au₃ in the mixture lies 2 meV per atom below a measured form, which is in space group P6_3mc (COD 1510514).", "No lower state came from starting with parallel or opposed spins."]}, "run_times": {"relaxation_and_ground_state": ["The learned potential PET-MAD, first guess at the structure, which DFT may not use (10 atoms): 15 s on 4 vCPUs (AMD EPYC).", "r²SCAN single point, 8 runs (10 atoms): from 10 s (96 k-points, light settings) to 67 s (96 k-points, spin-polarised, light settings) on 4 vCPUs, summing to 5.4 min.", "r²SCAN single point, 3 runs (spin-polarised, light settings): from 43 s to 57 s (both of those: 20 atoms, 48 k-points) on 16 vCPUs (AMD EPYC), summing to 2.4 min.", "r²SCAN relaxation, 2 runs (10 atoms): 22 s (120 k-points, 8 steps) and 79 s (240 k-points, 6 steps) on 16 vCPUs.", "r²SCAN single point with band energies (10 atoms, 120 k-points, bands at 147 k-points): 12 s on 16 vCPUs (AMD EPYC).", "r²SCAN single point with density of states (10 atoms, 72 k-points, 576-point k-mesh for the density of states): 12 s on 16 vCPUs (AMD EPYC).", "r²SCAN+SOC single point with density of states (10 atoms, 72 k-points, 576-point k-mesh for the density of states): 37 s on 16 vCPUs (AMD EPYC).", "Together these used 1.7 vCPU-hours."]}}